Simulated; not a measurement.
{"molecule": "Ru(vtms)(CO)3", "what": "How tricarbonyl(vinyltrimethylsilane)ruthenium ionises, takes up an electron and breaks into ions, in the gas", "formula": "C8H12O3RuSi", "ligands": {"vtms": "vinyltrimethylsilane", "CO": "carbonyl"}, "about": "Each species is calculated as one molecule in vacuum, in its lowest form found. Molecules are chosen to fill series, and some have never been made.", "note": "Ru(vtms)(CO)3 has 1 further Ru–H contact at a bonding distance (2.00 Å).", "series": ["The ions of Ru(CO)3L (L neutral), in the gas", "Ions by the loss of L from Ru(CO)3L (L neutral), in the gas", "Ions by the loss of CO from Ru(CO)3L (L neutral), in the gas"], "method": {"program": "PySCF 2.15.1, with density fitting. Our own code converges most of its orbitals, by direct minimisation, moves the atoms, and does some of its sums in a faster order.", "structures": "Relaxed in ωB97X-D3(BJ) and def2-TZVP (def2-SVP on C and H past 12 atoms), with core potentials beyond Kr, and with diffuse s and p functions for an anion. Differences of its forces gave the harmonic vibrations. Hirshfeld's charges and spins rest on spherical, spin-restricted Hartree–Fock atoms in their ground configurations, with fractional fillings.", "search": "A neutral's shapes, conformers and spins were searched with the learned potential OrbMol-v2, and then with DFT. Each ion was relaxed in its likely spins, first in def2-SVP, from the neutral's structure, from forms that the potential proposed and, with up to 8 atoms, from stretched and bent ones. It's the lowest form that any start reached, even if its bonds changed. Other isomers weren't searched for, and may lie lower. For Ru(vtms)(CO)2⁻, a low form with other bonds that the search had passed over was then tried in ωB97M-V. Whatever its spin, such a further form is given only if, with the shared terms, it's over 0.05 eV below the first in ωB97M-V, and below it in another functional too.", "energies": "Differences of single points on those structures, with all electrons and scalar relativity (X2C), in x2c-TZVPPall with diffuse s, p and d functions (on H, x2c-TZVPall with a diffuse s). Each electronic state is the lowest found in ωB97X-D3(BJ), and the other methods start from it. Open shells are unrestricted, and so is a singlet where that was found to lower it. The main method is ωB97M-V, whose VV10 term is added after convergence, and B2GP-PLYP is a double hybrid. Each species has the spin that is lowest in ωB97M-V, unless all three other functionals put another lower. PBE0, and r²SCAN more so, tend to spread a hole or an extra electron too widely, which makes such ions too stable. An anion counts only if it holds its electron, in ωB97M-V and at its own structure, since the energy of one that doesn't depends on the basis.", "shared_terms": "Every method's value includes the same spin–orbit shift, from two-component X2C with Boettger's screening, in a split-valence basis, with 30% exact and 70% non-collinear Slater exchange, whose spin part is scaled where a transition metal's spin would otherwise change. In tests that scaling itself lowered a state by up to 0.14 eV (2% of an ionisation energy), and which states had it isn't recorded. The shift can also miss much of a degenerate level's lowering, which matters most in small radicals of heavy metals. Adiabatic values and thresholds are for 0 K, with the same unscaled zero-point energies. Vertical ones have none. An affinity is positive where the anion lies below the neutral.", "neutrals_whose_search_was_refined_in_PBE0-D3(BJ)_in_dft": ["Ru(vtms)(CO)3", "Ru(CO)3", "SiMe3(vinyl)", "CO"]}, "checks_against_measurements": ["On 24 measured vertical ionisation energies of transition metals' compounds (d⁰ and d¹⁰ halides and oxides, metallocenes and two carbonyls), ωB97M-V is off by a mean of 0.22 eV (2.3%), which passes the limit of 5% that was set beforehand, as do its trends. It had no case like this one, so this counts as unchecked.", "On 23 measured adiabatic ionisation energies of transition metals' compounds (small oxides, carbonyls, Cp compounds and three monofluorides), ωB97M-V is off by a mean of 0.22 eV (2.9%), which passes the limit of 5% that was set beforehand, as do its trends. It had no case like this one, so this counts as unchecked.", "On 36 measured adiabatic electron affinities of transition metals' compounds (mostly oxides and carbonyls, with only two halides), ωB97M-V is off by a mean of 0.20 eV (9.8%), which passes the limit of 12% that was set beforehand, as do its trends. It had no case like this one, so this counts as unchecked.", "On 14 measured vertical detachment energies (two thirds of them of metal halides' closed-shell anions), ωB97M-V is off by a mean of 0.13 eV (2.7%), but that is too few to judge. It gave no value for 1 more. Its mean signed error is -2.0%, and its largest is 0.22 eV. Its differences between related molecules are 17% off, and 5 of the 5 that are clearly not zero have the right sign. The other methods' mean errors are PBE0-D3(BJ) 11.1% on 14, r²SCAN-D4 15.0% on 14, B2GP-PLYP-D3(BJ) 5.4% on 14, CCSD(T) 1.2% on 14.", "On 16 measured thresholds of dissociative ionisation (of halomethanes, three hydrides and three carbonyls), ωB97M-V is off by a mean of 0.25 eV (2.1%), which passes the limit of 3% that was set beforehand, as do its trends. It had no case like this one, so this counts as unchecked.", "Vertical affinities and the other thresholds have no check of their own."], "check_of_the_search": "120 of these molecules, of up to 25 atoms, were drawn at random and calculated again from other starts, with twice the search. Of 63 main-group ones, 59 kept their ionisation energies and adiabatic affinity within 0.05 eV (about 0.5% of an ionisation energy), and in 1 a value changed by over 0.2 eV or only one search found the ion. Of 57 with a transition metal, 54 kept their ionisation energies and adiabatic affinity within 0.05 eV (about 0.5% of an ionisation energy), and in none a value changed by over 0.2 eV or only one search found the ion.", "check_in_a_second_code": "Psi4 1.11 repeated ωB97M-V's single points for 56 small molecules drawn at random, from its own first guess and with no search for the electronic state. Of 99 adiabatic ionisation energies and affinities, 88 agree within 0.02 eV (about 0.2% of an ionisation energy, or 1% of an affinity), and 9 differ by over 0.1 eV. In 8 of those Psi4's total energies are the higher, as they would be if it stopped in a higher state. The median difference is 0.3 meV. ", "doubts": ["Some of these results are doubtful; see the notes after them."], "ionisation": {"vertical_ionisation_energy": {"eV": {"ωB97M-V": 7.67, "PBE0-D3(BJ)": 7.69, "r²SCAN-D4": 7.69, "B2GP-PLYP-D3(BJ)": 7.98}, "agreement": "They agree on its sign, and span 0.31 eV (4% of ωB97M-V's).", "of_which_eV": {"spin–orbit": 0.0}}, "adiabatic_ionisation_energy": {"eV": {"ωB97M-V": 6.8, "PBE0-D3(BJ)": 6.99, "r²SCAN-D4": 7.19, "B2GP-PLYP-D3(BJ)": 7.3}, "agreement": "They agree on its sign, and span 0.50 eV (7% of ωB97M-V's).", "of_which_eV": {"zero-point": -0.01, "spin–orbit": 0.0}}, "the_ion's_relaxation_from_the_neutral's_structure_in_ωB97M-V_eV": -0.86, "the_orbital_that_is_emptied_in_ωB97M-V": {"percent_on": {"C 2p": 42, "Ru 4d": 38, "C 2s": 8, "O 2p": 5, "beyond the free atoms' filled and partly filled shells": 4}, "rms_radius_Å": 2.0, "without_that_electron_it_is_a": "doublet"}}, "attachment": {"vertical_electron_affinity": {"eV": {"ωB97M-V": 0.23, "PBE0-D3(BJ)": 0.44, "r²SCAN-D4": 0.53, "B2GP-PLYP-D3(BJ)": 0.5}, "agreement": "They agree on its sign, and span 0.30 eV (130% of ωB97M-V's).", "of_which_eV": {"spin–orbit": 0.0}}, "adiabatic_electron_affinity": {"the_ion_is": "rearranged", "eV": {"ωB97M-V": 1.58, "PBE0-D3(BJ)": 1.8, "r²SCAN-D4": 1.9, "B2GP-PLYP-D3(BJ)": 1.87}, "agreement": "They agree on its sign, and span 0.32 eV (20% of ωB97M-V's).", "of_which_eV": {"zero-point": 0.09, "spin–orbit": 0.0}}, "anion's_vertical_detachment_energy": {"the_ion_is": "rearranged", "eV": {"ωB97M-V": 2.28, "PBE0-D3(BJ)": 2.38, "r²SCAN-D4": 2.43, "B2GP-PLYP-D3(BJ)": 2.51}, "agreement": "They agree on its sign, and span 0.23 eV (10% of ωB97M-V's).", "of_which_eV": {"spin–orbit": 0.0}}, "the_ion's_relaxation_from_the_neutral's_structure_in_ωB97M-V_eV": -1.26, "the_extra_electron's_orbital_in_the_relaxed_anion_in_ωB97M-V": {"percent_on": {"Ru 4d": 42, "C 2p": 23, "C 2s": 13, "O 2p": 9, "beyond the free atoms' filled and partly filled shells": 9}, "rms_radius_Å": 1.9, "without_that_electron_it_is_a": "singlet"}, "notes": ["Ru(vtms)(CO)3⁻ has 1 stretched or broken Ru–H bond (3.21 Å).", "A spectrum is unlikely to show the adiabatic value, since that form is so unlike the neutral, and a barrier may lie between them."]}, "breaking": {"a_threshold_is": "The least energy that an electron has to bring, for two parts at rest in their lowest forms. An ion can appear later than that, since no barrier or rate of breaking is calculated, and attachment happens only at the molecule's resonances, which aren't calculated either. A negative threshold means that the step gives out energy. To break a bond into neutrals or an ion pair, an electron usually has to excite the molecule first, which can take several eV more than the energy given. Only the breaks that are listed were calculated, and another, such as one within a ligand or the loss of H2 or HX, may need less.", "breaks": [{"parts": [{"species": "Ru(CO)3", "name": "tricarbonylruthenium", "spins": {"Ru(CO)3": "singlet", "Ru(CO)3⁺": "doublet", "Ru(CO)3⁻": "doublet"}, "in_ωB97M-V_eV": {"adiabatic ionisation energy": 7.16, "adiabatic electron affinity": 1.58}}, {"species": "SiMe3(vinyl)", "name": "vinyltrimethylsilane", "spins": {"SiMe3(vinyl)": "singlet", "SiMe3(vinyl)⁺": "doublet"}, "in_ωB97M-V_eV": {"adiabatic ionisation energy": 9.09}, "notes": ["No form of SiMe3(vinyl)⁻ was found that holds its electron and lies less than 1 eV above SiMe3(vinyl), in ωB97X-D3(BJ) and without zero-point energy."]}], "thresholds": [{"bond dissociation energy at 0 K": "Ru(vtms)(CO)3 → Ru(CO)3 + SiMe3(vinyl)", "eV": {"ωB97M-V": 1.73, "PBE0-D3(BJ)": 1.75, "r²SCAN-D4": 1.77, "B2GP-PLYP-D3(BJ)": 1.84}, "agreement": "They agree on its sign, and span 0.11 eV (6% of ωB97M-V's).", "of_which_eV": {"zero-point": -0.09, "spin–orbit": 0.0}}, {"dissociative ionisation": "e⁻ + Ru(vtms)(CO)3 → Ru(CO)3⁺ + SiMe3(vinyl) + 2 e⁻", "eV": {"ωB97M-V": 8.89, "PBE0-D3(BJ)": 9.22, "r²SCAN-D4": 9.46, "B2GP-PLYP-D3(BJ)": 9.64}, "agreement": "They agree on its sign, and span 0.75 eV (8% of ωB97M-V's).", "of_which_eV": {"zero-point": -0.08, "spin–orbit": 0.0}, "dissociation_energy_of_Ru(vtms)(CO)3⁺_into_these_in_ωB97M-V_eV": 2.09}, {"dissociative ionisation": "e⁻ + Ru(vtms)(CO)3 → Ru(CO)3 + SiMe3(vinyl)⁺ + 2 e⁻", "eV": {"ωB97M-V": 10.82, "PBE0-D3(BJ)": 10.65, "r²SCAN-D4": 10.54, "B2GP-PLYP-D3(BJ)": 10.99}, "agreement": "They agree on its sign, and span 0.45 eV (4% of ωB97M-V's).", "of_which_eV": {"zero-point": -0.16, "spin–orbit": 0.0}, "dissociation_energy_of_Ru(vtms)(CO)3⁺_into_these_in_ωB97M-V_eV": 4.02}, {"dissociative attachment": "e⁻ + Ru(vtms)(CO)3 → Ru(CO)3⁻ + SiMe3(vinyl)", "eV": {"ωB97M-V": 0.15, "PBE0-D3(BJ)": -0.07, "r²SCAN-D4": -0.23, "B2GP-PLYP-D3(BJ)": -0.15}, "agreement": "They disagree on its sign, and span 0.38 eV (253% of ωB97M-V's).", "of_which_eV": {"zero-point": -0.12, "spin–orbit": 0.0}, "dissociation_energy_of_Ru(vtms)(CO)3⁻_into_these_in_ωB97M-V_eV": 1.73}, {"ion pair": "e⁻ + Ru(vtms)(CO)3 → Ru(CO)3⁻ + SiMe3(vinyl)⁺ + e⁻", "eV": {"ωB97M-V": 9.24, "PBE0-D3(BJ)": 8.83, "r²SCAN-D4": 8.55, "B2GP-PLYP-D3(BJ)": 9.0}, "agreement": "They agree on its sign, and span 0.69 eV (7% of ωB97M-V's).", "of_which_eV": {"zero-point": -0.2, "spin–orbit": 0.0}}]}, {"parts": [{"species": "Ru(vtms)(CO)2", "name": "dicarbonyl(vinyltrimethylsilane)ruthenium", "spins": {"Ru(vtms)(CO)2": "singlet", "Ru(vtms)(CO)2⁺": "doublet", "Ru(vtms)(CO)2⁻": "doublet"}, "in_ωB97M-V_eV": {"adiabatic ionisation energy": 6.46, "adiabatic electron affinity": 1.55}}, {"species": "CO", "name": "carbon monoxide", "spins": {"CO": "singlet", "CO⁺": "doublet"}, "in_ωB97M-V_eV": {"adiabatic ionisation energy": 14.21}, "notes": ["No form of CO⁻ was found that holds its electron and lies less than 1 eV above CO, in ωB97X-D3(BJ) and without zero-point energy."]}], "thresholds": [{"bond dissociation energy at 0 K": "Ru(vtms)(CO)3 → Ru(vtms)(CO)2 + CO", "eV": {"ωB97M-V": 1.39, "PBE0-D3(BJ)": 1.5, "r²SCAN-D4": 1.58, "B2GP-PLYP-D3(BJ)": 1.39}, "agreement": "They agree on its sign, and span 0.19 eV (14% of ωB97M-V's).", "of_which_eV": {"zero-point": -0.03, "spin–orbit": 0.0}}, {"dissociative ionisation": "e⁻ + Ru(vtms)(CO)3 → Ru(vtms)(CO)2⁺ + CO + 2 e⁻", "eV": {"ωB97M-V": 7.84, "PBE0-D3(BJ)": 8.16, "r²SCAN-D4": 8.39, "B2GP-PLYP-D3(BJ)": 8.47}, "agreement": "They agree on its sign, and span 0.63 eV (8% of ωB97M-V's).", "of_which_eV": {"zero-point": -0.05, "spin–orbit": 0.0}, "dissociation_energy_of_Ru(vtms)(CO)3⁺_into_these_in_ωB97M-V_eV": 1.04}, {"dissociative ionisation": "e⁻ + Ru(vtms)(CO)3 → Ru(vtms)(CO)2 + CO⁺ + 2 e⁻", "eV": {"ωB97M-V": 15.6, "PBE0-D3(BJ)": 15.48, "r²SCAN-D4": 15.41, "B2GP-PLYP-D3(BJ)": 15.41}, "agreement": "They agree on its sign, and span 0.19 eV (1% of ωB97M-V's).", "of_which_eV": {"zero-point": -0.02, "spin–orbit": 0.0}, "dissociation_energy_of_Ru(vtms)(CO)3⁺_into_these_in_ωB97M-V_eV": 8.8}, {"dissociative attachment": "e⁻ + Ru(vtms)(CO)3 → Ru(vtms)(CO)2⁻ + CO", "eV": {"ωB97M-V": -0.16, "PBE0-D3(BJ)": -0.05, "r²SCAN-D4": -0.01, "B2GP-PLYP-D3(BJ)": -0.05}, "agreement": "They leave its sign open, as one is within 0.05 eV of zero, and span 0.15 eV (94% of ωB97M-V's).", "of_which_eV": {"zero-point": -0.19, "spin–orbit": -0.01}, "dissociation_energy_of_Ru(vtms)(CO)3⁻_into_these_in_ωB97M-V_eV": 1.42}, {"ion pair": "e⁻ + Ru(vtms)(CO)3 → Ru(vtms)(CO)2⁻ + CO⁺ + e⁻", "eV": {"ωB97M-V": 14.05, "PBE0-D3(BJ)": 13.92, "r²SCAN-D4": 13.82, "B2GP-PLYP-D3(BJ)": 13.98}, "agreement": "They agree on its sign, and span 0.23 eV (2% of ωB97M-V's).", "of_which_eV": {"zero-point": -0.18, "spin–orbit": -0.01}}]}], "notes": ["In ωB97M-V the lowest dissociative ionisation here is e⁻ + Ru(vtms)(CO)3 → Ru(vtms)(CO)2⁺ + CO + 2 e⁻, at 7.84 eV. It's the lowest in the other methods too.", "In ωB97M-V the lowest dissociative attachment here is e⁻ + Ru(vtms)(CO)3 → Ru(vtms)(CO)2⁻ + CO, at -0.16 eV. Another is lower in PBE0-D3(BJ), r²SCAN-D4 and B2GP-PLYP-D3(BJ)."]}, "structures": [{"species": "Ru(vtms)(CO)3", "spin": "singlet", "in_ωB97X-D3(BJ)": {"parts": [{"part": "Ru", "count": 1, "Hirshfeld_charge_e": 0.29}, {"part": "vtms", "count": 1, "distances_Å": {"Ru–C": [2.158, 2.161]}, "Hirshfeld_charge_e": -0.15}, {"part": "CO", "count": 1, "distances_Å": {"Ru–C": 1.944}, "Hirshfeld_charge_e": -0.06}, {"part": "CO", "count": 1, "distances_Å": {"Ru–C": 1.842}, "Hirshfeld_charge_e": -0.02}, {"part": "CO", "count": 1, "distances_Å": {"Ru–C": 1.955}, "Hirshfeld_charge_e": -0.05}], "angles_degrees": {"C–Ru–C": [91, 93, 107], "C–Ru–vtms": [90, 120, 132]}, "zero_point_energy_eV": 4.955, "atoms_Å": "Ru 0.000 0.000 0.000; C 1.222 -0.354 1.742; C 0.844 1.034 1.699; Si -0.806 1.441 2.390; C -1.472 3.091 1.818; C -0.922 1.385 4.260; C -1.888 -0.004 1.768; H 0.715 -1.035 2.437; H 2.267 -0.634 1.569; H 1.602 1.795 1.487; H -1.495 3.192 0.725; H -2.493 3.250 2.202; H -0.842 3.902 2.219; H -0.358 2.218 4.710; H -1.968 1.464 4.600; H -0.504 0.445 4.654; H -1.860 -0.828 2.495; H -2.924 0.359 1.687; H -1.762 -0.525 0.776; C -1.054 1.173 -1.137; O -1.653 1.864 -1.825; C 1.524 0.345 -0.976; O 2.490 0.568 -1.549; C -0.172 -1.813 -0.710; O -0.192 -2.871 -1.140"}}, {"species": "Ru(vtms)(CO)3⁺", "spin": "doublet", "⟨S²⟩_in_ωB97M-V": 0.75, "starts_relaxed": {"by the learned potential": 32, "by DFT": 3}, "in_ωB97X-D3(BJ)": {"parts": [{"part": "Ru", "count": 1, "Hirshfeld_charge_e": 0.35, "Hirshfeld_spin": 0.91}, {"part": "vtms", "count": 1, "distances_Å": {"Ru–C": [2.359, 2.395]}, "Hirshfeld_charge_e": 0.31, "Hirshfeld_spin": 0.07}, {"part": "CO", "count": 1, "distances_Å": {"Ru–C": 1.991}, "Hirshfeld_charge_e": 0.13, "Hirshfeld_spin": 0.01}, {"part": "CO", "count": 1, "distances_Å": {"Ru–C": 1.981}, "Hirshfeld_charge_e": 0.12, "Hirshfeld_spin": 0.01}, {"part": "CO", "count": 1, "distances_Å": {"Ru–C": 1.934}, "Hirshfeld_charge_e": 0.09, "Hirshfeld_spin": 0.01}], "angles_degrees": {"C–Ru–C": [89, 176], "C–Ru–vtms": [90, 92, 176]}, "zero_point_energy_eV": 4.95, "atoms_Å": "Ru 0.000 0.000 0.000; C 1.323 1.857 0.734; C 0.011 2.250 0.708; Si -1.216 2.006 2.137; C -2.223 3.551 2.332; C -0.271 1.572 3.679; C -2.311 0.574 1.595; H 1.785 1.501 1.660; H 2.015 2.083 -0.088; H -0.301 2.850 -0.158; H -2.742 3.820 1.399; H -2.987 3.414 3.113; H -1.590 4.403 2.629; H 0.439 2.371 3.945; H -0.978 1.471 4.518; H 0.286 0.625 3.615; H -2.896 0.219 2.459; H -3.023 0.865 0.809; H -1.782 -0.350 1.254; C -1.013 0.836 -1.496; O -1.599 1.295 -2.343; C 1.069 -0.903 1.402; O 1.674 -1.448 2.183; C -0.452 -1.741 -0.711; O -0.710 -2.756 -1.135"}}, {"species": "Ru(vtms)(CO)3⁻", "spin": "doublet", "⟨S²⟩_in_ωB97M-V": 0.76, "starts_relaxed": {"by the learned potential": 28, "by DFT": 3}, "in_ωB97X-D3(BJ)": {"parts": [{"part": "Ru", "count": 1, "Hirshfeld_charge_e": 0.21, "Hirshfeld_spin": 0.56}, {"part": "vtms", "count": 1, "distances_Å": {"Ru–C": [2.152, 2.169]}, "Hirshfeld_charge_e": -0.52, "Hirshfeld_spin": 0.11}, {"part": "CO", "count": 2, "distances_Å": {"Ru–C": 1.906}, "Hirshfeld_charge_e": -0.23, "Hirshfeld_spin": 0.11}, {"part": "CO", "count": 1, "distances_Å": {"Ru–C": 1.869}, "Hirshfeld_charge_e": -0.22, "Hirshfeld_spin": 0.09}], "angles_degrees": {"C–Ru–C": [98, 105], "C–Ru–vtms": [101, 121, 126]}, "zero_point_energy_eV": 4.869, "atoms_Å": "Ru 0.000 0.000 0.000; C 0.016 -0.661 2.048; C -0.454 0.708 1.999; Si -2.228 1.142 2.155; C -2.582 2.859 1.468; C -2.767 1.189 3.975; C -3.354 -0.111 1.316; H -0.707 -1.466 2.242; H 1.003 -0.872 2.478; H 0.245 1.488 2.332; H -2.419 2.895 0.381; H -3.622 3.163 1.677; H -1.912 3.601 1.933; H -2.173 1.929 4.538; H -3.834 1.451 4.086; H -2.605 0.205 4.447; H -3.149 -1.130 1.683; H -4.413 0.121 1.523; H -3.196 -0.114 0.227; C -0.767 1.232 -1.236; O -1.205 1.987 -2.002; C 1.778 0.549 -0.176; O 2.879 0.880 -0.344; C 0.125 -1.650 -0.943; O 0.249 -2.652 -1.515"}}], "notes_on_the_results": {"doubts": ["ωB97M-V lies 0.33 eV outside the other functionals' range for e⁻ + Ru(vtms)(CO)3 → Ru(CO)3⁺ + SiMe3(vinyl) + 2 e⁻ (and over 0.3 eV for 1 more threshold), so the main value is unsure. In smaller compounds of transition metals where it did so, CCSD(T) usually lay towards the others."]}, "run_times": ["ωB97X-D3(BJ) relaxations of a neutral species, with its vibrations, and its single points in four functionals and with spin–orbit coupling, and its ions at that structure, its Hartree–Fock orbitals and its dipole in small fields, in PySCF, 2 runs (23 to 25 atoms): 2,064 to 2,317 s each on 16 vCPUs (AMD EPYC).", "search over the ions' shapes, conformers and spins, with the learned potential OrbMol-v2, 4 runs (7 to 25 atoms): 23 to 211 s each on 4 vCPUs (AMD EPYC).", "ωB97X-D3(BJ) relaxations of a cation, with its vibrations, and its single points in four functionals and with spin–orbit coupling, in PySCF, 2 runs (23 to 25 atoms): 1,954 to 2,079 s each on 16 vCPUs (AMD EPYC).", "ωB97X-D3(BJ) relaxations of an anion, with its vibrations, and its single points in four functionals and with spin–orbit coupling, in PySCF, 2 runs (23 to 25 atoms): 3,954 to 4,549 s each on 16 vCPUs (AMD EPYC).", "ωB97X-D3(BJ) relaxations of a neutral species, with its vibrations, and its single points in four functionals and with spin–orbit coupling, and its ions at that structure, its Hartree–Fock orbitals and its dipole in small fields, in PySCF, 2 runs (7 to 18 atoms): 507 to 839 s each on 8 vCPUs (AMD EPYC).", "ωB97X-D3(BJ) relaxations of a cation, with its vibrations, and its single points in four functionals and with spin–orbit coupling, in PySCF, 2 runs (7 to 18 atoms): 427 to 746 s each on 8 vCPUs (AMD EPYC, Intel Xeon).", "ωB97X-D3(BJ) relaxations of an anion, with its vibrations, and its single points in four functionals and with spin–orbit coupling, in PySCF (7 atoms): 928 s on 8 vCPUs (Intel Xeon).", "ωB97X-D3(BJ) relaxations of an anion, in PySCF (18 atoms): 244 s on 8 vCPUs (AMD EPYC).", "search over shapes, conformers and spins, with the learned potential OrbMol-v2 (23 atoms): 97 s on 4 vCPUs (AMD EPYC).", "ωB97X-D3(BJ) relaxations of an anion, with a single point in ωB97M-V, in PySCF (23 atoms): 356 s on 8 vCPUs (AMD EPYC).", "ωB97X-D3(BJ) relaxations of a neutral species, with its vibrations, and its single points in four functionals and with spin–orbit coupling, and its ions at that structure, its Hartree–Fock orbitals and its dipole in small fields, in PySCF (2 atoms): 21 s on 4 vCPUs (AMD EPYC).", "ωB97X-D3(BJ) relaxations of a cation, with its vibrations, and its single points in four functionals and with spin–orbit coupling, in PySCF (2 atoms): 26 s on 4 vCPUs (AMD EPYC).", "ωB97X-D3(BJ) relaxations of an anion, in PySCF (2 atoms): 14 s on 4 vCPUs (AMD EPYC)."]}